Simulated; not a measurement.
{"formula": "PbS", "space_group": "Fm-3m", "property": "sound speeds, the Debye temperature, and rough estimates of the thermal conductivity", "method": {"name": "Christoffel's equation for sound, starting from the crystal as relaxed in r²SCAN+rVV10", "program": "dft", "run_in": "r²SCAN+rVV10", "by_quantity": ["Debye temperature, longitudinal speed of sound, transverse speed of sound: r²SCAN+rVV10, from the elastic constants"], "in_general": "The elastic constants, from strained cells in the ground state's own method, give the speeds and the Debye temperature. Cahill's model gives the conductivity of a glass, and Slack's formula a rough one for the crystal, with no scattering calculated and the anharmonicity guessed from Poisson's ratio. In our test on 51 measured crystals, with r²SCAN's elastic constants, Slack's was typically off by a factor of 2.6, either way. The ground state's own program gives the stresses. Our own scripts fit the elastic constants to them, and apply the published formulas."}, "structure": {"cell": {"a": 5.941}, "sites": [["Pb", "4a", 0, 0, 0], ["S", "4b", 0.5, 0.5, 0.5]], "relaxed_in": "r²SCAN+rVV10", "starting_structure": "a measured one from the Crystallography Open Database"}, "values": {"longitudinal_sound_speed_of_a_polycrystal_in_km/s": 3.72, "shear_sound_speed_of_a_polycrystal_in_km/s": 2.09, "Debye_mean_of_the_sound_speeds_in_km/s": 2.24, "highest_sound_speed_in_any_direction_in_km/s": 4.43, "lowest_sound_speed_in_any_direction_in_km/s": 1.63, "acoustic_impedance_of_a_polycrystal_in_MRayl": 28.2, "Debye_temperature_from_the_elastic_constants_in_K": 225, "least_lattice_thermal_conductivity_at_300_K_by_Cahill's_model_in_W/(m_K)": 0.48, "lattice_thermal_conductivity_at_300_K_by_Slack's_formula_in_W/(m_K)": 10.5}, "notes_on_the_results": {"notes": ["Sound, from the elastic constants by the DFT code's r²SCAN+rVV10: in a polycrystal 3.72 km/s lengthwise and 2.09 in shear, from a bulk modulus of 60.8 GPa, a shear modulus of 33.1 GPa and a density of 7.58 g/cm³. Its acoustic impedance is 28.2 MRayl.", "The three waves' speeds in km/s are 4.43, 1.63 and 1.63 along a. Over all directions they range from 1.63 to 4.43.", "Debye temperature: 225 K, from a mean speed of 2.24 km/s, which is over the single crystal's directions and weights the slowest waves most.", "Cahill's model gives 0.48 W/(m K) at 300 K for the conductivity that its lattice would have as a glass, which is roughly the least that it could have.", "Slack's formula gives 10 W/(m K) at 300 K, for 2 atoms in the primitive cell and a Grüneisen parameter of 1.60, which is only guessed from Poisson's ratio, 0.27. No scattering of phonons was calculated."]}, "run_times": {"this_calculation": ["r²SCAN+rVV10 relaxation in a fixed cell for the elastic constants, 2 runs (2 atoms, 1,024 k-points, 1 step): 7 to 8 s each on 4 vCPUs (Intel Xeon)."]}}